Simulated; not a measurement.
{"formula": "RbTl2CuCl5", "space_group": "I4/mcm", "property": "relaxed structure and formation energy", "method": {"name": "r²SCAN+rVV10", "program": "our DFT code"}, "notes": ["A learned potential took the relaxation's first steps, and DFT finished it. No distortion of lower symmetry was looked for, except any that an order of spins or orbitals brings, so the crystal may be unstable against one.", "The values with spin–orbit coupling rest on a further run, with no atom moved and the spins started along c. All the others leave it out. In our tests on six compounds, our DFT code and VASP differed by 0.01 eV per atom on average in the coupling's effect on the formation energy.", "The hull is built from a list of measured and predicted phases of these elements, in the same method. Most of those were relaxed by a learned potential and then loosely by DFT, which in a few left the potential's cell as it was.", "In our tests the cohesive energies of 22 transition metals missed by 0.4 eV per atom on average, and a compound carries its elements' errors in proportion.", "Without spin–orbit coupling, which lowers free atoms of Tl, Pb, Bi and Po, the cohesive energy is too high.", "The states at the Fermi level are averaged over about 0.1 eV.", "A label such as Cl1 counts that element's sites, in the structure's order.", "The formation energy is relative to bcc Rb, hcp Tl, fcc Cu and Cl₂ molecules.", "Our list of phases has no other structure of this formula, so none was compared.", "r²SCAN binds monovalent Cu in halides too weakly against divalent Cu and the metal, by 0.3 to 0.5 eV for each Cu atom in our tests against measurement. So it makes the real CuCl, CuBr and CuI unstable, and halides with less Cu too stable.", "Without a U, r²SCAN+rVV10 can turn an insulating oxide or halide with moments into a metal.", "r²SCAN+rVV10 can give a metal moments that are too large, or that the real one lacks, and can choose the wrong order."], "caution": "Some of these results are doubtful; see the notes after them.", "values": {"formation_energy_eV_per_atom": -1.314, "energy_above_hull_meV_per_atom": 32, "cohesive_energy_eV_per_atom": 3.12, "band_gap_eV": 0.0, "states_at_fermi_level_per_eV_per_atom": 0.4, "unenhanced_sommerfeld_coefficient_mJ_per_K2_per_mol_of_atoms": 0.94, "density_g_per_cm3": 5.06, "volume_Å3_per_atom": 26.78, "magnetic_order": "ferromagnetic", "kind_of_order_is_decided_in_this_method": false, "net_moment_μB_per_formula_unit": 0.99, "formation_energy_with_spin_orbit_eV_per_atom": -1.276, "band_gap_with_spin_orbit_eV": 0.0, "states_at_fermi_level_with_spin_orbit_per_eV_per_atom": 0.41, "dimensions_of_bonding": 3, "is_polar": false, "nearest_neighbours_Å": {"Cu–Cl": 2.25, "Tl–Cl": 3.05, "Rb–Cl": 3.45}, "neighbours": {"Rb": "10 Cl (8 at 3.45 and 2 at 3.56 Å)", "Tl": "8 Cl (2 at 3.05, 2 at 3.08 and 4 at 3.34 Å)", "Cu": "4 Cl at 2.25 Å [CuCl₄ tetrahedron, angles 101 to 114°]", "Cl1": "4 Tl at 3.08 Å and 2 Rb at 3.56 Å", "Cl2": "1 Cu at 2.25 Å, 3 Tl (1 at 3.05 and 2 at 3.34 Å) and 2 Rb at 3.45 Å"}, "shortest_distances_of_other_pairs_Å": {"Tl–Tl": 3.79}, "lowest_mixture_of_other_formulas": [{"formula": "RbCuCl3", "space_group": "I4/mcm", "share_of_atoms": 0.556, "formation_energy_eV_per_atom": -1.451, "structure_is_from": "the Materials Project"}, {"formula": "TlCl", "space_group": "Pm-3m", "share_of_atoms": 0.444, "formation_energy_eV_per_atom": -1.214, "structure_is_from": "the Materials Project"}], "energy_above_that_mixture_meV_per_atom": 32}, "structure": {"cell": {"a": 8.234, "c": 14.221}, "sites": [["Rb", "4a", 0, 0, 0.25], ["Tl", "8h", 0.1629, 0.6629, 0], ["Cu", "4b", 0, 0.5, 0.25], ["Cl", "4c", 0, 0, 0], ["Cl", "16l", 0.1494, 0.6494, 0.3506]], "relaxed_in": "r²SCAN+rVV10", "before_relaxation": {"source": "a calculated one from the Alexandria database", "space_group": "I4/mcm", "cell": {"a": 8.565, "c": 14.561}, "sites": [["Rb", "4a", 0, 0, 0.25], ["Tl", "8h", 0.1707, 0.6707, 0], ["Cu", "4b", 0, 0.5, 0.25], ["Cl", "4c", 0, 0, 0], ["Cl", "16l", 0.1433, 0.6433, 0.3507]]}}, "notes_on_the_results": {"notes": ["Through its 8 Cl, Tl shares faces with 5 Tl, edges with 2 Cu, and corners with 2 Tl and 2 Cu. Through its 4 Cl, Cu shares edges with 4 Tl, and corners with 4 Tl. That count leaves out Rb.", "The magnetic order is undecided, since the lowest states are too close to rank with confidence."], "on_the_method": {"known_error": "On compounds with a large volume per atom in our tests, it missed measured formation enthalpies by 0.06 eV per atom and volumes by 1.7% on average. Its competing phases and elements may have used any of our builds. Put on one zero, their energies agreed within 0.13 meV per atom in nine of ten, but about one magnetic run in fifty ended in another state."}}, "run_times": {"relaxation_and_ground_state": ["The learned potential PET-MAD, first guess at the structure, which DFT may not use (18 atoms): 14 s on 4 vCPUs (AMD EPYC).", "Our DFT code, r²SCAN+rVV10 single point, 6 runs (18 atoms): from 27 s (36 k-points, light settings) to 49 s (3×3×3 k-mesh, spin-polarised, light settings) on 4 vCPUs (Intel Xeon), summing to 3.8 min.", "Our DFT code, r²SCAN+rVV10 single point, 8 runs (spin-polarised, light settings): from 9 s (18 atoms, 64 k-points) to 73 s (36 atoms, 32 k-points) on 16 vCPUs (Intel Xeon), summing to 4.0 min.", "Our DFT code, r²SCAN+rVV10 relaxation, 6 runs (spin-polarised): from 25 s (18 atoms, 200 k-points, 2 steps) to 2.3 min (36 atoms, 48 k-points, 7 steps) on 16 vCPUs (Intel Xeon), summing to 8.0 min.", "Our DFT code, r²SCAN+rVV10 single point (18 atoms, 36 k-points, spin-polarised, light settings): 3.2 min on 4 vCPUs (Intel Xeon).", "Our DFT code, r²SCAN+rVV10 single point with band energies, 2 runs (18 atoms, 6×6×6 k-mesh, spin-polarised): 27 s (bands at 3 k-points) and 51 s (bands at 61 k-points) on 16 vCPUs (Intel Xeon).", "Our DFT code, r²SCAN+rVV10 single point with density of states (18 atoms, 75 k-points, 600-point k-mesh for the density of states, spin-polarised): 34 s on 16 vCPUs (Intel Xeon).", "Our DFT code, r²SCAN+rVV10+SOC single point with density of states (18 atoms, 75 k-points, 600-point k-mesh for the density of states): 78 s on 16 vCPUs (Intel Xeon).", "Together these used 4.5 vCPU-hours."]}}